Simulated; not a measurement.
{"formula": "CsRb2AlF6", "space_group": "R-3m", "property": "effective masses", "method": {"name": "r²SCAN without spin–orbit coupling or phonons, as the bare bands' conductivity masses, averaged over each edge's carriers at 300 K", "program": "The DFT code and BoltzTraP2 26.3.1", "known_error": "We have no test on bands as narrow as its holes', whose masses depend strongly on the functional, and whose real carriers often hop as small polarons, while in our tests the electrons' masses of 12 semiconductors were 8% off HSE06's."}, "notes": ["A carrier's mass is the harmonic mean over directions.", "The distance to the next band is the least at one k-point, among the states within 0.1 eV of the edge.", "Coordinates of k are in the reciprocal axes of the conventional cell.", "The remaining notes are on the crystal's structure and ground state.", "The gap of a halide in r²SCAN is typically 25 to 35% too narrow, by our tests."], "values": {"electron_mass_mₑ": 0.65, "electron_masses_by_direction_mₑ": {"in the ab plane": 0.6, "along c": 0.77}, "electron_density_of_states_mass_mₑ": 0.64, "effective_density_of_conduction_states_at_300_K_per_cm3": 1.3e+19, "conduction_bottom_at": "Γ", "distance_to_the_next_conduction_band_eV": 1.96, "hole_mass_mₑ": 15, "hole_masses_by_direction_mₑ": {"in the ab plane": 11, "along c": 46}, "hole_density_of_states_mass_mₑ": 29, "effective_density_of_valence_states_at_300_K_per_cm3": 4e+21, "valence_top_at": "zone-boundary point k = (0.5, 0, 0.5)", "distance_to_the_next_valence_band_eV": 0.0}, "structure": {"cell": {"a": 5.981, "c": 19.24}, "sites": [["Cs", "3a", 0, 0, 0], ["Rb", "6c", 0, 0, 0.2168], ["Al", "3b", 0, 0, 0.5], ["F", "18h", 0.1439, 0.8561, 0.5544]], "relaxed_in": "r²SCAN", "starting_structure": "a calculated one from the Alexandria database"}, "ground_state": {"method": "r²SCAN", "program": "dft", "energy_above_hull_meV_per_atom": 39, "magnetic_order": "none"}, "run_times": {"this_property": ["r²SCAN single point with band energies, 3 runs (10 atoms, 4×4×4 k-mesh): from 6 s (bands at 1 k-point) to 15 s (bands at 105 k-points) on 4 vCPUs (Intel Xeon), summing to 31 s.", "r²SCAN single point with band energies, 3 runs (10 atoms, 4×4×4 k-mesh): from 8 s (bands at 209 k-points) to 12 s (bands at 320 k-points) on 16 vCPUs (Intel Xeon), summing to 29 s.", "BoltzTraP2, band interpolation and Boltzmann transport (10 atoms, 7 bands, 306 irreducible k-points): 5 s on 4 vCPUs (AMD EPYC).", "Together these used 10 vCPU-minutes."]}}